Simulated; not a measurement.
{"formula": "Sr3CeTh2P6", "space_group": "C2/m", "property": "refractive index and optical absorption", "method": {"name": "r²SCAN+rVV10 by independent particles, moved to HSE06's gap, without excitons, local fields, phonons or spin–orbit coupling", "program": "dft", "known_error": "In our tests on 54 crystals with direct gaps over 1.2 eV, it missed the refractive index measured below the gap by 3% on average, while Abbe numbers were about a quarter too high, and absorption near the edge was often only half the measured."}, "notes": ["r²SCAN+rVV10 misplaces the f levels of Ce, so the transitions from or to them are unreliable.", "The onsets share the error of HSE06's gap. In our three tests on gaps that end in an empty f level, HSE06 without spin–orbit coupling lay 0 to 1.1 eV above the measured optical gap.", "The remaining notes are on the crystal's structure and ground state.", "r²SCAN leaves the 4f electron of trivalent Ce at the Fermi level, which can make an insulator a metal. A partly filled 4f shell has several states in r²SCAN, and a calculation can end in one that is up to 0.1 eV per atom above the lowest."], "caution": "Some of these results are doubtful; see the notes after them.", "values": {"refractive_index_at_long_wavelengths": 3.33, "electronic_permittivity": 11.1, "refractive_index_at_589_nm": 2.94, "birefringence_at_long_wavelengths": 0.316, "birefringence_at_589_nm": 0.01, "abbe_number": null, "onset_of_direct_absorption_at_1_per_μm_eV": 1.41, "onset_above_band_gap_eV": 0.41, "onset_of_direct_absorption_at_10_per_μm_eV": 1.51, "direct_absorption_at_589_nm_per_μm": 32, "efficiency_of_an_ideal_solar_cell_0.5_μm_thick_by_direct_absorption_percent": 21.1}, "structure": {"cell": {"a": 7.339, "b": 12.713, "c": 7.398, "beta": 109.31}, "sites": [["Sr", "2a", 0, 0, 0], ["Sr", "4g", 0, 0.3332, 0], ["Ce", "2d", 0, 0.5, 0.5], ["Th", "4h", 0, 0.1666, 0.5], ["P", "4i", 0.2448, 0, 0.723], ["P", "8j", 0.2393, 0.3352, 0.7235]], "relaxed_in": "r²SCAN+rVV10", "starting_structure": "a calculated one from the Alexandria database"}, "ground_state": {"method": "r²SCAN+rVV10", "program": "dft", "energy_above_hull_meV_per_atom": 1, "magnetic_order": "none"}, "notes_on_the_results": {"notes": ["Every transition is moved up by 0.42 eV, which makes the least direct gap 1.28 eV, as in HSE06. The band gap in HSE06 is 0.99 eV, and without phonons nothing is absorbed between the two.", "The transition across r²SCAN+rVV10's least direct gap, at Γ, is forbidden or nearly so: its Kane energy 2|p|²/m is under 0.01 eV. The first transition at that point whose mean Kane energy is 1 eV or more lies 1.68 eV higher.", "The polarisations' onsets lie close together: their spread, from where one reaches 1 per μm to where all do, is 0.03 eV.", "Up to 8 eV, the mean ε₂, smoothed by 0.1 eV, has peaks of 13 at 1.8 eV, 9.0 at 3.0 eV, 8.5 at 4.1 eV and 9.6 at 6.5 eV.", "Light of 589 nm lies above the direct gap, so the index there is the real part of a complex one, which we haven't tested and which can change fast with the wavelength. The mean index doesn't rise from 656 nm to 486, where it is 3.52 and 3.06, so it has no Abbe number.", "Sunlight (AM1.5G) offers 48.6 mA/cm² above the band gap of 0.99 eV, of which a film 500 nm thick on a mirror, with no reflection at its front, absorbs 33.0 by direct transitions. With only the radiative loss of a perfect absorber with that gap, a film's efficiency would be 21.1%.", "Spin–orbit coupling, which is left out, narrows the least direct gap by 0.10 eV, and may move the onsets by as much.", "The remaining notes are on the crystal's structure and ground state.", "At its size, the gap in r²SCAN+rVV10 is typically 20 to 40% too narrow, by our tests, and can be under half the real one.", "Its Ce comes out tetravalent, with no moment, which is doubtful in a compound without N, O, F or Cl: in our tests Ce was trivalent in all 30 such compounds that had a gap and a measured structure, though most of their formulas ask for that. So the real crystal, if it exists, may have moments on Ce, and then a narrower gap or none, whatever the method's usual error."]}, "run_times": {"this_property": ["HSE06 single point with band energies (12 atoms, 60 k-points, bands at 8 k-points): 4.0 min on 16 vCPUs (Intel Xeon).", "r²SCAN+rVV10 single point with independent-particle optics (12 atoms, 108 k-points, 158 bands, k·p interpolation between the k-points): 57 s on 16 vCPUs (Intel Xeon).", "r²SCAN+rVV10 single point with independent-particle optics (12 atoms, 108 k-points, 1 k-point for the optics, 70 empty bands): 28 s on 16 vCPUs (Intel Xeon).", "Together these used 87 vCPU-minutes."]}}